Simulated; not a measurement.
{"formula": "RaMn2Sb2", "space_group": "I4/mmm", "property": "electric field gradients and quadrupole couplings", "method": {"name": "r²SCAN+rVV10", "program": "dft", "known_error": "In our tests on 74 crystals, none a known magnet or with a U, 83 quadrupole couplings lay typically 10% from the measured ones, but small ones can be far off, and in four salts with nearly degenerate d orbitals Fe's Mössbauer splittings were mostly 1.6 to 3 times too large."}, "notes": ["The gradients are for atoms at rest. Vzz is the tensor's principal value of largest size. A coupling is the size of eQVzz/h, for the isotope's tabulated quadrupole moment Q (Stone, IAEA, INDC(NDS)-0833, 2021).", "Spin–orbit coupling is left out, which can move the gradients at and beside Sb. In our tests it moved some heavy elements' by next to nothing, and Bi's in Bi₂Se₃ by over half.", "We haven't compared a gradient at Ra with measurement, so the known error doesn't cover it.", "The gradients are those of the magnetic state, whose order, uneven filling of the orbitals or slight distortion can give a site a gradient or an asymmetry that the structure's symmetry forbids. Where it makes a site's atoms differ, the largest is given. An NQR line leaves out the hyperfine field of that order, which would split it.", "The remaining notes are on the crystal's structure and ground state.", "Nearly all the compounds of Ra from which the hull is built are copies of like elements' compounds, so a missing competing phase is likelier than usual.", "Without a U, the gap in r²SCAN+rVV10 of a compound with moments on an open d shell can be several times too narrow.", "r²SCAN+rVV10 can choose the wrong magnetic order, or give one to a crystal that really has none."], "structure": {"cell": {"a": 4.445, "c": 14.51}, "sites": [["Ra", "2a", 0, 0, 0], ["Mn", "4d", 0, 0.5, 0.25], ["Sb", "4e", 0, 0, 0.361]], "relaxed_in": "r²SCAN+rVV10", "starting_structure": "a guess, made by putting other elements into another crystal's structure, with its cell estimated from like compounds, by learned potentials and a fit to DFT's volumes"}, "values": {"sites": {"Ra": {"Vzz_1e21_V_per_m2": -5.97, "asymmetry": 0.0}, "Mn": {"Vzz_1e21_V_per_m2": 1.54, "asymmetry": 0.0, "isotope": "55Mn", "quadrupole_coupling_size_MHz": 12.3, "highest_NQR_line_MHz": 3.69}, "Sb": {"Vzz_1e21_V_per_m2": -0.84, "asymmetry": 0.0, "Vzz_axis": "along c", "isotope": "121Sb", "quadrupole_coupling_size_MHz": 11.0, "highest_NQR_line_MHz": 3.31}}}, "ground_state": {"method": "r²SCAN+rVV10", "program": "dft", "energy_above_hull_meV_per_atom": 0, "magnetic_order": "antiferromagnetic"}, "notes_on_the_results": {"notes": ["By Löwdin's projections, Sb's p orbital along the axis of Vzz holds 1.42 electrons, and the two across it 1.40 each on average. These counts move charge from anions to cations, so they compare only between sites with like neighbours, and to about 0.03 electron. In our tests an imbalance of under 0.2 electron followed the gradient poorly."]}, "run_times": {"this_property": ["r²SCAN+rVV10 single point with electric field gradients (5 atoms, 288 k-points, spin-polarised): 60 s on 4 vCPUs (Intel Xeon).", "r²SCAN+rVV10 single point (5 atoms, 288 k-points, spin-polarised): 36 s on 4 vCPUs (AMD EPYC).", "Together these used 6.4 vCPU-minutes."]}}